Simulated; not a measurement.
{"title": "First ligand exchange, on hydroxylated monoclinic HfO₂(-111), with 2.3 terminal OH and 2.3 bridging OH per nm²: AlMeCl₂ monomer binds at O–H and loses Me as CH₄", "sort": "first ligand exchange", "process": "Steps of this sort occur in a precursor's half-cycle of atomic layer deposition. These molecules and this surface are one of many combinations that were calculated for comparison, and need not be a working process.", "equation": "O–H* + AlMeCl₂ → O–AlCl₂* + CH₄", "notation": "A star marks what is bound to the surface. Me is methyl. AlMeCl₂ arrives as a monomer. Such compounds can form dimers or chains, and the energies leave out what it takes to part those.", "surface": "hydroxylated monoclinic HfO₂(-111), with 2.3 terminal OH and 2.3 bridging OH per nm²", "molecules": ["AlMeCl₂, dichloro(methyl)aluminium", "CH₄, methane"], "series": [{"series": "on several surfaces: AlMeCl₂ monomer binds at X–H and loses Me as CH₄", "what_changes": "the surface", "here": "hydroxylated monoclinic HfO₂(-111), with 2.3 terminal OH and 2.3 bridging OH per nm²"}, {"series": "on hydroxylated monoclinic HfO₂(-111), with 2.3 terminal OH and 2.3 bridging OH per nm²: a precursor of Al binds at O–H and loses Me as CH₄", "what_changes": "the rest of the precursor", "here": "AlMeCl₂ monomer"}], "method": {"slab": "The slab was cut from the bulk crystal, with 3 trilayers, of which the lowest is held. Water was split on it, at places that were sought with the learned potential PET-MAD and ranked in r²SCAN+rVV10. Its back has the same ending, which is held too. The cell has r²SCAN+rVV10's own lattice constants. A terminal OH can lean over to bridge two Hf at almost no change of energy, so an adsorbate can move it. On the like face of ZrO₂ every OH is bridging. For this record DFT relaxed all but the 45 held atoms of the slab's 126 (Hf₃₆H₁₂O₇₈), in a periodic cell of 11.87 by 12.09 Å at 114° (1.31 nm²) that is 27.5 Å high. Any DFT that went into making the slab beforehand, as for its lattice constants, was done in our DFT code, another plane-wave PAW code.", "dft": "Plane-wave PAW DFT in VASP 6.6.1, with a cutoff of 500 eV, the Γ point alone, Gaussian smearing of 0.01 eV and a dipole correction. Each gas is one molecule in a box, at the same cutoff. The PAW datasets are VASP's Al, C_GW_new, Cl_h, H_GW, Hf_sv_GW and O_GW_new, whose projectors are applied in real space on slabs. Structures were converged on r²SCAN+rVV10's own forces, to 0.03 eV/Å unless a doubt says otherwise, by our optimiser, in which a learned potential only chooses the next point. Each energy is then a single point from a fresh start, with its total moment held at a whole number. Where a closed shell on a slab had orbitals that polarise easily, or a narrow gap, a start with opposed moments was tried too, and a triplet if that won, if the gap was narrow or, in r²SCAN+rVV10, if one atom had filled and empty levels close together. A molecule with a small gap was tried at other total moments. Other methods began from r²SCAN+rVV10's moments, and on a slab kept an open shell's total. The lowest state is given, and that search can miss a lower one. The values in HSE06-D3(BJ), rev-vdW-DF2 and RPBE are such single points on r²SCAN+rVV10's structures, and not those methods' own minima or saddles. RPBE has no dispersion term, so can put a state that dispersion binds, as it does a large adsorbed molecule, far too high. Short launches in RPBE start each run, seed its spins, and print the charges of r²SCAN+rVV10's orbitals, which they then hold still. Their energies and forces, of which VASP can warn, aren't used.", "search": "Paths were searched with the potential PET-MAD (PET-MAD-S 1.6, learned from r²SCAN without spin), with D3(BJ) added. From 13 choices of reacting atoms it relaxed 224 poses with the bonds half made, tried to climb from 32 of them to saddles, and drove the bonds from 20 other starts, and found 32 paths, repeats included. The choices were of these sorts: at an OH bonded to one Hf, with that group's own hydrogen; at an OH bonded to two Hf, with that group's own hydrogen; at an OH bonded to two Hf, with the proton of a neighbour, an OH bonded to one Hf; at an OH bonded to one Hf, with the proton of a neighbour, an OH bonded to two Hf; at an O atom bonded to three Hf, with the proton of a neighbour, an OH bonded to two Hf; at an O atom bonded to three Hf, with the proton of a neighbour, an OH bonded to one Hf; at an OH bonded to one Hf, with that group's own hydrogen, from a start that also touches an O atom bonded to three Hf; at an OH bonded to two Hf, with that group's own hydrogen, from a start that also touches an OH bonded to one Hf; and 2 more. A second learned potential made 180 further searches for saddles and relaxed 200 poses of the adsorbed gas. 4 of the lowest paths were then tried in DFT. The record gives one that runs downhill from the gas if there is one, and otherwise the lowest, preferring those without side reactions. Each saddle has a negative curvature in DFT, and was followed down on both sides. A lower path, or another reaction altogether, may exist. Any barrier between the gas and the path's start wasn't searched for in DFT.", "zero_point_terms": "They are harmonic, from the vibrations of 13 atoms at and around the reacting bonds, with all the others held. Each is for r²SCAN+rVV10's own states, and needn't suit a method whose value is between others. DFT's are from central differences of 0.03 Å, which soften the turning of an X–H, so that a free H₂'s or HF's reads up to about 200i cm⁻¹. "}, "known_errors": ["This sort of step missed our check against measurements. Against 4 measured apparent activation energies, of silanes with silica's OH and of water with Al–CH₃, with zero-point terms added, r²SCAN+rVV10 was off by 0.27 eV on average (31% of their mean size), and too low in 2. On the same structures the error was 0.26 eV (30%) in HSE06-D3(BJ), 0.28 eV (33%) in rev-vdW-DF2, 0.48 eV (56%) in RPBE. Of 5 differences over 0.3 eV between those cases, r²SCAN+rVV10 had the right sign in 3, and was off by 0.45 eV (55%) on average. One reference was measured in supercritical CO₂, and one is our slope through two measured rates. No barrier of a metal precursor, or on a nitride, was checked. As a rough test of energies, one molecule's ligand exchanges in r²SCAN+rVV10 released this share of a whole cycle's measured heat, which includes the film's condensation: 72% for Al₂O₃. These checks, and any counts of repeated searches, are from calculations in our DFT code, another code. On our DFT code's structures for 81 cases, VASP's barriers and energies differed from that code's by a mean 0.016 eV in r²SCAN+rVV10 (1.4% of their mean size), by 0.009 eV or less in HSE06-D3(BJ) and RPBE (under 1%), and by 0.031 eV in rev-vdW-DF2 (3%). In the 38 quickest of 64 cases that were repeated whole, r²SCAN+rVV10's values differed by a median 0.013 eV (1%). But three of those searches ended with another path or site, and had values up to fourfold, or 1.5 eV, apart.", "In 97 random steps of this kind, searched with one potential, a second search with twice the tries found a path more than 0.1 eV lower, or one with no barrier, in 16, where barriers averaged 0.9 eV. Three slower ones hadn't ended, and neither search can find a mechanism that wasn't among its routes.", "In our DFT code, a finer k-mesh moved barriers and reaction energies by under 0.01 eV on average (under 1%), and by 0.17 eV at most.", "Energies are electronic ones, extrapolated to no smearing, with no zero-point, thermal or entropy terms and no spin–orbit coupling. They hold for this slab and coverage, and the slab's size wasn't varied for this case."], "doubts": ["Some of these results are doubtful; see the notes after them."], "reacting_bonds": {"site_and_mechanism": "at an O atom bonded to three Hf, with the proton of a neighbour, an OH bonded to one Hf", "bonds_to_form": ["H124–C128", "Al127–O109"], "bonds_to_break": ["O121–H124", "Al127–C128"]}, "outcome": "One saddle was found on the path.", "values": [{"quantity": "barrier", "definition": "The energy of the saddle less that of the path's start.", "eV": {"r²SCAN+rVV10": 0.79, "HSE06-D3(BJ)": 0.84, "rev-vdW-DF2": 0.78, "RPBE": 0.81}, "agreement": "The slab's 3 methods with dispersion span 0.06 eV, or 8% of r²SCAN+rVV10's value.", "zero_point_term_to_add_eV": {"r²SCAN+rVV10": -0.11}}, {"quantity": "saddle's energy from the gas", "definition": "The energy of the saddle less that of the reactants apart. It's negative where the saddle lies below the gas's level.", "eV": {"r²SCAN+rVV10": -2.33, "HSE06-D3(BJ)": -2.38, "rev-vdW-DF2": -1.91, "RPBE": -0.5}, "agreement": "The slab's 3 methods with dispersion agree on the sign, and span 0.47 eV, or 20% of r²SCAN+rVV10's value. RPBE, without dispersion, has the same sign as r²SCAN+rVV10.", "zero_point_term_to_add_eV": {"r²SCAN+rVV10": -0.04}}, {"quantity": "reverse barrier", "definition": "The energy of the saddle less that of the path's end.", "eV": {"r²SCAN+rVV10": 1.44, "HSE06-D3(BJ)": 1.46, "rev-vdW-DF2": 1.44, "RPBE": 1.69}, "agreement": "The slab's 3 methods with dispersion span 0.02 eV, or 1% of r²SCAN+rVV10's value.", "zero_point_term_to_add_eV": {"r²SCAN+rVV10": -0.11}}, {"quantity": "adsorption energy", "definition": "The energy of the path's start less that of the reactants apart. It's negative where the gas binds, before it reacts. Only places near the reacting sites were searched.", "eV": {"r²SCAN+rVV10": -3.12, "HSE06-D3(BJ)": -3.23, "rev-vdW-DF2": -2.69, "RPBE": -1.31}, "agreement": "The slab's 3 methods with dispersion agree on the sign, and span 0.54 eV, or 17% of r²SCAN+rVV10's value. RPBE, without dispersion, has the same sign as r²SCAN+rVV10.", "zero_point_term_to_add_eV": {"r²SCAN+rVV10": 0.07}}, {"quantity": "reaction energy", "definition": "The energy of the products apart less that of the reactants apart. It's negative where the step releases energy. The surface after was relaxed from this path's end, and may not be in its lowest form.", "eV": {"r²SCAN+rVV10": -3.65, "HSE06-D3(BJ)": -3.71, "rev-vdW-DF2": -3.25, "RPBE": -2.28}, "agreement": "The slab's 3 methods with dispersion agree on the sign, and span 0.46 eV, or 13% of r²SCAN+rVV10's value. RPBE, without dispersion, has the same sign as r²SCAN+rVV10.", "zero_point_term_to_add_eV": {"r²SCAN+rVV10": 0.04}}, {"quantity": "reaction energy to the lowest product found", "definition": "The same equation's energy, to the lowest product of a separate search over sites and conformers, which a learned potential proposed and DFT relaxed. No path to that product was calculated. This case's series take this value. Its route or site, before it relaxed: at an OH bonded to two Hf, with the proton of a neighbour, an OH bonded to one Hf. In it O115 is bonded to Al127, Hf92 and Hf108; H118 is bonded to O121; O121 is bonded to H118, Al127 and Hf97; Al127 is bonded to O115, O121, Cl132 and Cl133.", "eV": {"r²SCAN+rVV10": -3.77, "HSE06-D3(BJ)": -3.8, "rev-vdW-DF2": -3.43, "RPBE": -2.75}, "agreement": "The slab's 3 methods with dispersion agree on the sign, and span 0.37 eV, or 10% of r²SCAN+rVV10's value. RPBE, without dispersion, has the same sign as r²SCAN+rVV10."}, {"quantity": "reaction energy before anything leaves", "definition": "The energy of the path's end less that of the reactants apart.", "eV": {"r²SCAN+rVV10": -3.77, "HSE06-D3(BJ)": -3.84, "rev-vdW-DF2": -3.35, "RPBE": -2.19}, "agreement": "The slab's 3 methods with dispersion agree on the sign, and span 0.49 eV, or 13% of r²SCAN+rVV10's value. RPBE, without dispersion, has the same sign as r²SCAN+rVV10.", "zero_point_term_to_add_eV": {"r²SCAN+rVV10": 0.07}}, {"quantity": "desorption energy of what leaves", "definition": "The energy of the products apart less that of the path's end. It includes the surface's relaxation afterwards, and no barrier to it was searched for.", "eV": {"r²SCAN+rVV10": 0.13, "HSE06-D3(BJ)": 0.13, "rev-vdW-DF2": 0.09, "RPBE": -0.09}, "agreement": "The slab's 3 methods with dispersion agree on the sign, and span 0.04 eV, or 31% of r²SCAN+rVV10's value. RPBE, without dispersion, has the opposite sign to r²SCAN+rVV10.", "zero_point_term_to_add_eV": {"r²SCAN+rVV10": -0.03}}], "rate_constants": {"about": "log₁₀ of rates in s⁻¹ over one saddle at one site, by harmonic transition-state theory. Each takes its method's energies, and r²SCAN+rVV10's quantum vibrations of the atoms that the zero-point terms cover, with those under 50 cm⁻¹ raised to that. The spread is that of the methods with dispersion. It isn't the whole error, since tunnelling, other paths, anharmonic motion and the other atoms' entropy are left out. None is given where a barrier is too low for the theory, or from a molecule that the method binds by under 3kT. They haven't been checked against measurements, and aren't rates of growth or etching.", "tables": [{"of": "From the path's start over the saddle. The molecule can desorb instead, so this doesn't rank gases by how readily they react.", "rates": [{"celsius": 100, "log10_per_second": {"r²SCAN+rVV10": 3.4, "HSE06-D3(BJ)": 2.6, "rev-vdW-DF2": 3.5, "RPBE": 3.1}, "spread_in_decades": 0.9}, {"celsius": 200, "log10_per_second": {"r²SCAN+rVV10": 5.3, "HSE06-D3(BJ)": 4.7, "rev-vdW-DF2": 5.4, "RPBE": 5.1}, "spread_in_decades": 0.7}, {"celsius": 300, "log10_per_second": {"r²SCAN+rVV10": 6.6, "HSE06-D3(BJ)": 6.1, "rev-vdW-DF2": 6.7, "RPBE": 6.4}, "spread_in_decades": 0.6}, {"celsius": 400, "log10_per_second": {"r²SCAN+rVV10": 7.5, "HSE06-D3(BJ)": 7.1, "rev-vdW-DF2": 7.6, "RPBE": 7.3}, "spread_in_decades": 0.5}]}]}, "notes": ["HSE06-D3(BJ)'s exact exchange is on VASP's coarser grid (PRECFOCK = Fast). "], "states": {"about": "All of these are r²SCAN+rVV10's, unless a key names another method. An atom's number is its place in the cell, and a bonded neighbour is any atom within about 1.3 times the sum of the covalent radii, which at a saddle can be a mere contact. Energies count from the surface before the step, with any arriving gas far away. An imaginary wavenumber is from DFT's curvature along a direction that the optimiser's model gave, so its size is roughly a lower limit. Stiff vibrations are the harmonic ones above 1300 cm⁻¹, of the atoms around the reacting bonds alone. A slab's gap and edges are those of the whole thin slab at its k-points, surface states and underside included, so they aren't the material's own. Where a molecule has no bound empty level, its LUMO is a state of its box. The dipole is the whole cell's, and is positive where its positive end is on top. Bader's charges are from VASP's smooth valence density, in basins that critic2 found, and in tests lay up to 0.23 e from those of our DFT code (about 6% of Si's, and 10% of H's). ", "in_order": [{"state": "the surface before the step", "is": "a minimum", "lengths_Å": {"O121–H124": 0.96}, "stiff_vibrations_per_cm": [3812], "bonded_neighbours_Å": {"O109": "Hf107 2.16, Hf100 2.16, Hf97 2.19", "O121": "H124 0.96, Hf97 2.04", "H124": "O121 0.96"}, "bader_charges_e": {"O109": -1.35, "O121": -1.29, "H124": 0.61}, "gap_eV": {"r²SCAN+rVV10": 4.84, "HSE06-D3(BJ)": 5.93}, "band_edges_from_the_vacuum_eV": {"r²SCAN+rVV10": {"highest_filled": -7.02, "lowest_empty": -2.18}, "HSE06-D3(BJ)": {"highest_filled": -7.75, "lowest_empty": -1.82}}, "dipole_e_Å": 0.01}, {"state": "the arriving gas", "is": "a molecule of AlCH₃Cl₂", "lengths_Å": {"Al127–C128": 1.92}, "stiff_vibrations_per_cm": [1434, 1436, 3020, 3097, 3122], "bonded_neighbours_Å": {"Al127": "C128 1.92, Cl133 2.09, Cl132 2.09", "C128": "H131 1.09, H130 1.09, H129 1.10, Al127 1.92"}, "bader_charges_e": {"Al127": 2.3, "C128": -0.63}, "homo_lumo_gap_eV": {"r²SCAN+rVV10": 6.49, "HSE06-D3(BJ)": 7.18}}, {"state": "the path's start", "is": "a minimum", "energy_eV": -3.12, "lengths_Å": {"H124–C128": 2.79, "Al127–O109": 1.94, "O121–H124": 0.96, "Al127–C128": 1.97}, "stiff_vibrations_per_cm": [1438, 1449, 2985, 3057, 3077, 3807], "bonded_neighbours_Å": {"O109": "Al127 1.94, Hf97 2.22, Hf100 2.29, Hf107 2.29", "O121": "H124 0.96, Al127 1.86, Hf97 2.15", "H124": "O121 0.96", "Al127": "O121 1.86, O109 1.94, C128 1.97, Cl132 2.28, Cl133 2.30", "C128": "H131 1.10, H129 1.10, H130 1.10, Al127 1.97"}, "bader_charges_e": {"O109": -1.46, "O121": -1.41, "H124": 0.64, "Al127": 2.41, "C128": -0.62, "sum over the atoms from the gas": 0.14}, "gap_eV": {"r²SCAN+rVV10": 3.74, "HSE06-D3(BJ)": 4.72}, "dipole_e_Å": -0.35, "other_bonds_since_the_reactants": "Hf100–Cl132, Hf107–Cl133 and O121–Al127 formed"}, {"state": "the saddle", "is": "a saddle", "energy_eV": -2.33, "lengths_Å": {"H124–C128": 1.49, "Al127–O109": 1.86, "O121–H124": 1.17, "Al127–C128": 2.15}, "angles_deg": {"O121–H124–C128": 154, "Al127–C128–H124": 55, "C128–Al127–O109": 167}, "imaginary_wavenumber_per_cm": 1152, "stiff_vibrations_per_cm": [1444, 1461, 1880, 2999, 3066, 3101], "bonded_neighbours_Å": {"O109": "Al127 1.86, Hf100 2.25, Hf107 2.26, Hf97 2.27", "O121": "H124 1.17, Al127 1.83, Hf97 2.08", "H124": "O121 1.17, Al127 1.79", "Al127": "H124 1.79, O121 1.83, O109 1.86, C128 2.15, Cl132 2.20, Cl133 2.23", "C128": "H129 1.09, H130 1.09, H131 1.10, Al127 2.15"}, "bader_charges_e": {"O109": -1.48, "O121": -1.42, "H124": 0.5, "Al127": 2.43, "C128": -0.6}, "gap_eV": {"r²SCAN+rVV10": 4.33, "HSE06-D3(BJ)": 5.29}, "dipole_e_Å": -0.13, "other_bonds_since_the_reactants": "Hf100–Cl132, Hf107–Cl133 and O121–Al127 formed"}, {"state": "the path's end", "is": "a minimum", "energy_eV": -3.77, "lengths_Å": {"H124–C128": 1.09, "Al127–O109": 1.79, "O121–H124": 2.56, "Al127–C128": 3.32}, "stiff_vibrations_per_cm": [1324, 1335, 1550, 1563, 3013, 3124, 3139, 3151], "bonded_neighbours_Å": {"O109": "Al127 1.79, Hf100 2.22, Hf107 2.24, Hf97 2.35", "O121": "Al127 1.72, Hf97 2.01", "H124": "C128 1.09", "Al127": "O121 1.72, O109 1.79, Cl132 2.14, Cl133 2.17", "C128": "H129 1.09, H130 1.09, H131 1.09, H124 1.09"}, "bader_charges_e": {"O109": -1.49, "O121": -1.44, "H124": 0.02, "Al127": 2.42, "C128": -0.01}, "gap_eV": {"r²SCAN+rVV10": 4.85, "HSE06-D3(BJ)": 5.97}, "dipole_e_Å": -0.1, "other_bonds_since_the_reactants": "Hf100–Cl132, Hf107–Cl133 and O121–Al127 formed"}, {"state": "the surface after the step", "is": "a minimum", "lengths_Å": {"Al127–O109": 1.79}, "bonded_neighbours_Å": {"O109": "Al127 1.79, Hf100 2.22, Hf107 2.24, Hf97 2.36", "O121": "Al127 1.72, Hf97 2.01", "Al127": "O121 1.72, O109 1.79, Cl132 2.13, Cl133 2.17"}, "bader_charges_e": {"O109": -1.49, "O121": -1.44, "Al127": 2.42}, "gap_eV": {"r²SCAN+rVV10": 4.85, "HSE06-D3(BJ)": 5.97}, "band_edges_from_the_vacuum_eV": {"r²SCAN+rVV10": {"highest_filled": -7.28, "lowest_empty": -2.43}, "HSE06-D3(BJ)": {"highest_filled": -8.03, "lowest_empty": -2.06}}, "dipole_e_Å": -0.18, "other_bonds_since_the_reactants": "Hf100–Cl132, Hf107–Cl133 and O121–Al127 formed"}, {"state": "the leaving gas", "is": "a molecule of CH₄", "lengths_Å": {"H124–C128": 1.09}, "bonded_neighbours_Å": {"H124": "C128 1.09", "C128": "H131 1.09, H129 1.09, H124 1.09, H130 1.09"}, "bader_charges_e": {"H124": 0.01, "C128": 0.01}, "homo_lumo_gap_eV": {"r²SCAN+rVV10": 9.67, "HSE06-D3(BJ)": 10.15}}]}, "structures": {"about": "Positions in Å of the reacting groups and the atoms that hold them, with the vacuum along +z. The slab is periodic in its plane, so two bonded atoms may be printed a cell apart. The minima and saddles are r²SCAN+rVV10's.", "the path's start": "Hf97 -3.63 9.32 14.72; Hf100 -1.10 6.82 14.91; Hf107 -0.60 10.92 15.17; O109 -1.65 8.93 15.62; O121 -3.75 8.87 16.82; H124 -4.46 9.08 17.43; Al127 -2.03 8.83 17.53; C128 -2.54 8.71 19.42; H129 -3.05 7.77 19.65; H130 -3.21 9.53 19.73; H131 -1.67 8.76 20.08; Cl132 -0.79 6.92 17.52; Cl133 -1.16 10.95 17.69", "the saddle": "Hf97 -3.67 9.31 14.75; Hf100 -1.09 6.81 14.88; Hf107 -0.59 10.91 15.14; O109 -1.57 8.92 15.54; O121 -3.78 8.76 16.75; H124 -3.74 8.79 17.92; Al127 -2.05 8.81 17.34; C128 -3.05 8.72 19.24; H129 -3.48 7.78 19.59; H130 -3.62 9.56 19.67; H131 -2.07 8.79 19.72; Cl132 -0.86 6.98 17.62; Cl133 -1.24 10.85 17.73", "the path's end": "Hf97 -3.69 9.30 14.78; Hf100 -1.08 6.80 14.84; Hf107 -0.58 10.92 15.12; O109 -1.48 8.90 15.46; O121 -3.72 8.79 16.72; H124 -3.74 8.74 19.28; Al127 -2.05 8.81 17.15; C128 -3.23 8.70 20.25; H129 -3.43 7.74 20.72; H130 -3.60 9.51 20.88; H131 -2.15 8.81 20.13; Cl132 -1.05 7.04 17.80; Cl133 -1.35 10.75 17.82"}, "notes_on_the_results": {"doubts": ["One of the potential's lowest adsorbed complexes reacted as DFT relaxed it, by this step or another, so there may be a way with no barrier, or a deeper well before the saddle."]}, "run_times": ["search for the step's paths with the learned potential PET-MAD and D3(BJ) (133 atoms): 4,252 s on 16 vCPUs (AMD EPYC).", "first guesses at the step's saddles with the learned potential PET-MAD and D3(BJ) (133 atoms): 328 s on 16 vCPUs (Intel Xeon).", "searches for saddles and their ends with a learned potential, and not DFT, 3 runs (133 atoms): 31 to 272 s each on one shared H100.", "turning groups about their bonds, with no energies: 3 s on 4 vCPUs (AMD EPYC).", "relaxations with a learned potential, and not DFT, 2 runs (128 to 133 atoms): 41 to 50 s each on one shared H100.", "checks of the proposed structures with the learned potential PET-MAD and D3(BJ), 2 runs (133 atoms): 33 to 338 s each on 8 vCPUs (AMD EPYC, Intel Xeon).", "r²SCAN+rVV10 relaxation in VASP, with the learned potential PET-MAD choosing the steps (126 atoms): 1,140 s on 16 vCPUs (Intel Xeon).", "r²SCAN+rVV10 single point in VASP, after a rough start in RPBE, 13 runs (126 to 133 atoms): 376 to 1,110 s each on 32 vCPUs (AMD EPYC, Intel Xeon).", "r²SCAN+rVV10 relaxation of a molecule in VASP, with the learned potential PET-MAD choosing the steps, 3 runs (5 to 7 atoms): 61 to 203 s each on 8 vCPUs (AMD EPYC, Intel Xeon).", "r²SCAN+rVV10 single point of a molecule in VASP, after a rough start in RPBE, 3 runs (5 to 7 atoms): 83 to 168 s each on 8 vCPUs (AMD EPYC, Intel Xeon).", "r²SCAN+rVV10 search for saddles and their ends in VASP, with the learned potential PET-MAD choosing the steps (133 atoms): 27,701 s on 32 vCPUs (AMD EPYC).", "r²SCAN+rVV10 relaxation in VASP, with the learned potential PET-MAD choosing the steps, 9 runs (128 to 133 atoms): 523 to 3,765 s each on 32 vCPUs (AMD EPYC, Intel Xeon).", "search for the lowest product with the learned potential PET-MAD and D3(BJ) (133 atoms): 266 s on 16 vCPUs (Intel Xeon).", "rev-vdW-DF2 single point in VASP, after a rough start in RPBE, 6 runs (126 to 133 atoms): 332 to 922 s each on 16 vCPUs (AMD EPYC, Intel Xeon).", "RPBE single point in VASP, after a rough start in RPBE, 6 runs (126 to 133 atoms): 293 to 926 s each on 16 vCPUs (AMD EPYC, Intel Xeon).", "HSE06-D3(BJ) single point in VASP, after a rough start in RPBE, 6 runs (126 to 133 atoms): 1,432 to 5,268 s each on 32 vCPUs (AMD EPYC, Intel Xeon).", "rev-vdW-DF2 single point of a molecule in VASP, after a rough start in RPBE, 2 runs (5 to 7 atoms): 45 to 55 s each on 8 vCPUs (AMD EPYC, Intel Xeon).", "RPBE single point of a molecule in VASP, after a rough start in RPBE, 2 runs (5 to 7 atoms): 26 to 27 s each on 8 vCPUs (AMD EPYC, Intel Xeon).", "HSE06-D3(BJ) single point of a molecule in VASP, after a rough start in RPBE, 2 runs (5 to 7 atoms): 24 to 42 s each on 8 vCPUs (AMD EPYC, Intel Xeon).", "r²SCAN+rVV10 force constants by finite differences in VASP, 5 runs (126 to 133 atoms): 5,380 to 16,742 s each on 32 vCPUs (AMD EPYC, Intel Xeon).", "r²SCAN+rVV10 force constants by finite differences in VASP, 2 runs (5 to 7 atoms): 713 to 1,712 s each on 8 vCPUs (AMD EPYC, Intel Xeon)."]}